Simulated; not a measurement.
{"formula": "Cs3CeAc3Se8", "space_group": "R-3m", "property": "electric field gradients and quadrupole couplings", "method": {"name": "r²SCAN+rVV10", "program": "dft", "known_error": "In our tests on 74 crystals, 83 quadrupole couplings of various elements lay typically 10% from the measured ones, and within 25% four times in five, though small ones can be far off."}, "notes": ["The gradients are for atoms at rest. Vzz is the tensor's principal value of largest size. A coupling is the size of eQVzz/h, for the isotope's tabulated quadrupole moment Q (Stone, IAEA, INDC(NDS)-0833, 2021). A site's number counts its element's sites in the structure's order.", "Spin–orbit coupling is left out, which can move the gradients at and beside Ce. In our tests it moved some heavy elements' by next to nothing, and Bi's in Bi₂Se₃ by over half.", "We haven't compared a gradient at Ac with measurement, so the known error doesn't cover it.", "The remaining notes are on the crystal's structure and ground state.", "r²SCAN leaves the 4f electron of trivalent Ce at the Fermi level, which can make an insulator a metal. A partly filled 4f shell has several states in r²SCAN, and a calculation can end in one that is up to 0.1 eV per atom above the lowest.", "The gap in r²SCAN+rVV10 is typically 20 to 30% too narrow, by our tests.", "With spin–orbit coupling a gap in r²SCAN+rVV10 is usually too narrow, so it needn't be nearer the real one than the gap without."], "caution": "The crystal's structure or ground state is in some doubt; see the notes after the results.", "structure": {"cell": {"a": 9.017, "c": 25.283}, "sites": [["Cs", "9d", 0.5, 0, 0.5], ["Ce", "3a", 0, 0, 0], ["Ac", "9e", 0.5, 0, 0], ["Se", "6c", 0, 0, 0.2669], ["Se", "18h", 0.1553, 0.8447, 0.0621]], "relaxed_in": "r²SCAN+rVV10", "starting_structure": "a calculated one from the Alexandria database"}, "values": {"sites": {"Cs": {"Vzz_1e21_V_per_m2": -9.59, "asymmetry": 0.18, "Vzz_axis": "along c", "isotope": "133Cs", "quadrupole_coupling_size_MHz": 0.796, "highest_NQR_line_MHz": 0.17}, "Ce": {"Vzz_1e21_V_per_m2": 5.9, "asymmetry": 0.0}, "Ac": {"Vzz_1e21_V_per_m2": 15.8, "asymmetry": 0.23}, "Se1": {"Vzz_1e21_V_per_m2": 2.01, "asymmetry": 0.0}, "Se2": {"Vzz_1e21_V_per_m2": 2.63, "asymmetry": 0.56}}}, "ground_state": {"method": "r²SCAN+rVV10", "program": "dft", "energy_above_hull_meV_per_atom": 49, "magnetic_order": "none"}, "notes_on_the_results": {"notes": ["The remaining notes are on the crystal's structure and ground state.", "Its Ce comes out tetravalent, with no moment, which is doubtful in a compound without N, O, F or Cl: in our tests Ce was trivalent in all 30 such compounds that had a gap and a measured structure, though most of their formulas ask for that. So the real crystal, if it exists, may have moments on Ce, and then a narrower gap or none, whatever the method's usual error."]}, "run_times": {"this_property": ["r²SCAN+rVV10 single point with electric field gradients (15 atoms, 4×4×4 k-mesh): 2.0 min on 4 vCPUs (Intel Xeon)."]}}